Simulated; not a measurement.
{"formula": "Rb4CaBr6", "space_group": "R-3c", "property": "surface energy and band edges", "of": {"face": "(0 1 -1 2)", "termination": "half a plane of Rb, with Br at 0.87 Å beneath it as cut"}, "method": {"name": "r²SCAN+rVV10 on a slab, with HSE06 for the band edges that are marked so", "program": "dft", "known_error": "In our tests on ten faces, ionisation energies were on average 0.4 eV off in HSE06 and 0.8 in r²SCAN, and up to 1.1 and 1.7 too low (MgO), and seven faces' affinities 0.3 and 0.4 eV off on average, and up to 0.9 and 1.2; the surface energy is untested."}, "notes": ["The cut leaves half of one plane on each side, and a face that ends in a whole plane can have very different values.", "The cut breaks 14.8 Rb–Br (3.37 to 3.65 Å) bonds per nm², for the two new faces together.", "The slab is bare and stoichiometric. A learned potential (PET-OMat) chose its cut and starting positions, from which r²SCAN+rVV10 relaxed it, with its middle held. A reconstruction may have been missed.", "The remaining notes are on the crystal's structure and ground state.", "The gap of a halide in r²SCAN+rVV10 is typically 25 to 35% too narrow, by our tests."], "values": {"surface_energy_J_per_m2": 0.29, "ionisation_energy_eV": 5.23, "electron_affinity_eV": 0.32, "ionisation_energy_hse06_eV": 5.7, "electron_affinity_hse06_eV": 0.16, "tensile_surface_stress_averaged_over_directions_N_per_m": 0.1, "outer_atoms_move_out_from_slab_middle_A": {"Rb": {"least": -0.33, "greatest": -0.1}}}, "structure": {"cell": {"a": 13.056, "c": 16.322}, "sites": [["Rb", "6a", 0, 0, 0.25], ["Rb", "18e", 0.3762, 0, 0.25], ["Ca", "6b", 0, 0, 0], ["Br", "36f", 0.0306, 0.1936, 0.3975]], "relaxed_in": "r²SCAN+rVV10", "starting_structure": "a calculated one from the Materials Cloud three-dimensional crystals database, as copied in the data set Massive Atomic Diversity", "slab": {"atoms": 66, "thickness_A": 19.9, "surface_cell": {"a": 9.3, "b": 13.06, "gamma": 90.0}}}, "ground_state": {"method": "r²SCAN+rVV10", "program": "dft", "energy_above_hull_meV_per_atom": 0, "magnetic_order": "none"}, "run_times": {"this_property": ["The learned potential PET-OMat, first guess at the structure, which DFT may not use (22 atoms): 11 s on 4 vCPUs (AMD EPYC).", "The learned potential PET-OMat, screening and relaxations of candidate slabs, 4 runs: from 2.0 min (at most 128 atoms, 1 face) to 5.6 min (at most 128 atoms, 13 faces) on 16 vCPUs, summing to 13 min.", "r²SCAN+rVV10 relaxation in a fixed cell, 8 runs (4 k-points, cell with vacuum): from 17 s (44 atoms, 4 steps) to 70 s (44 atoms, 5 steps) on 16 vCPUs, summing to 7.2 min.", "r²SCAN+rVV10 single point, 14 runs (cell with vacuum): from 13 s (44 atoms, 2 k-points) to 2.8 min (66 atoms, 9 k-points) on 16 vCPUs, summing to 12 min.", "r²SCAN+rVV10 single point, 3 runs (22 atoms): from 14 s to 33 s (both of those: 24 k-points) on 4 vCPUs, summing to 66 s.", "r²SCAN+rVV10 single point with band energies, 4 runs (66 atoms, bands at 14 k-points, cell with vacuum): from 94 s (6 k-points) to 4.1 min (9 k-points) on 16 vCPUs, summing to 9.8 min.", "r²SCAN+rVV10 single point with band energies, 2 runs (22 atoms, bands at 1 k-point): 16 s (2×2×2 k-mesh) and 23 s (3×3×3 k-mesh) on 4 vCPUs (Intel Xeon).", "HSE06 single point with band energies (22 atoms, 2×2×2 k-mesh, bands at 1 k-point): 16 s on 32 vCPUs (AMD EPYC).", "HSE06 single point, 4 runs (44 atoms, cell with vacuum): from 30 s (2 k-points) to 1.9 min (4 k-points) on 16 vCPUs, summing to 5.2 min.", "Together these used 13 vCPU-hours.", "These runs were for 4 cuts of its faces together."]}}